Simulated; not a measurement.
{"formula": "Cs2PtI2Cl4", "space_group": "I4/mmm", "property": "relaxed structure and formation energy", "method": {"name": "r²SCAN+rVV10", "program": "dft"}, "notes": ["DFT took every step of the relaxation. No distortion of lower symmetry was looked for, except any that an order of spins or orbitals brings, so the crystal may be unstable against one.", "The values with spin–orbit coupling rest on a further run, with no atom moved. All the others leave it out.", "The hull is built from a list of measured and predicted phases of these elements, in the same method. Most of those were relaxed by a learned potential and then loosely by DFT, which in a few left the potential's cell as it was.", "In our tests the cohesive energies of 22 transition metals missed by 0.4 eV per atom on average, and a compound carries its elements' errors in proportion.", "The formation energy is relative to bcc Cs, fcc Pt, solid I₂ and Cl₂ molecules.", "Our list of phases has no other structure of this formula, so none was compared.", "Its two gaps alone don't show whether spin–orbit coupling has inverted the bands.", "With spin–orbit coupling a gap in r²SCAN+rVV10 is usually too narrow, unless the bands are inverted, so it needn't be nearer the real one than the gap without."], "caution": "Some of these results are doubtful; see the notes after them.", "structure": {"cell": {"a": 8.085, "c": 8.795}, "sites": [["Cs", "4d", 0, 0.5, 0.25], ["Pt", "2a", 0, 0, 0], ["I", "4e", 0, 0, 0.3342], ["Cl", "8h", 0.2028, 0.2028, 0]], "relaxed_in": "r²SCAN+rVV10", "before_relaxation": {"source": "a calculated one, made by putting other elements into a structure from the Materials Project or the Crystallography Open Database and relaxing it with the learned potential PET-OMat", "space_group": "I4/mmm", "cell": {"a": 8.404, "c": 9.059}, "sites": [["Cs", "4d", 0, 0.5, 0.25], ["Pt", "2a", 0, 0, 0], ["I", "4e", 0, 0, 0.3411], ["Cl", "8h", 0.196, 0.196, 0]]}}, "values": {"formation_energy_eV_per_atom": -1.355, "energy_above_hull_meV_per_atom": 30, "cohesive_energy_eV_per_atom": 3.11, "band_gap_eV": 0.31, "gap_is_direct": false, "least_direct_gap_eV": 0.48, "density_g_per_cm3": 4.95, "volume_Å3_per_atom": 31.94, "magnetic_order": "none", "formation_energy_with_spin_orbit_eV_per_atom": -1.352, "band_gap_with_spin_orbit_eV": 0.16, "least_direct_gap_with_spin_orbit_eV": 0.36, "dimensions_of_bonding": 3, "is_polar": false, "nearest_neighbours_Å": {"Pt–Cl": 2.32, "I–I": 2.92, "Cs–Cl": 3.65}, "neighbours": {"Cs": "8 Cl at 3.65 Å and 4 I at 4.11 Å", "Pt": "4 Cl at 2.32 Å and 2 I at 2.94 Å [PtCl₄I₂ octahedron]", "I": "1 I at 2.92 Å, 1 Pt at 2.94 Å (I–I–Pt 180°) and 4 Cs at 4.11 Å", "Cl": "1 Pt at 2.32 Å and 4 Cs at 3.65 Å"}, "lowest_mixture_of_other_formulas": [{"formula": "Cs2PtCl6", "space_group": "Fm-3m", "share_of_atoms": 0.667, "formation_energy_eV_per_atom": -1.592, "structure_is_from": "the Materials Project"}, {"formula": "Cs2PtI6", "space_group": "Fm-3m", "share_of_atoms": 0.333, "formation_energy_eV_per_atom": -0.971, "structure_is_from": "the Materials Project"}], "energy_above_that_mixture_meV_per_atom": 30, "lower_form_from_a_second_start": {"space_group": "I4/mmm", "cell": {"a": 7.891, "c": 9.341}, "sites": [["Cs", "4d", 0, 0.5, 0.25], ["Pt", "2a", 0, 0, 0], ["I", "4e", 0, 0, 0.2882], ["Cl", "8h", 0.2097, 0.2097, 0]]}}, "notes_on_the_results": {"notes": ["With a gap as narrow as this crystal's, r²SCAN+rVV10 can put the wrong valley lowest, as it does in Ge.", "Started from a learned potential's guess instead, DFT relaxes the crystal into another form, with space group I4/mmm and 32.32 Å³ per atom, which is 22 meV per atom lower, and which the energy above the hull doesn't count.", "Neighbours in that form: Cs has 8 Cl at 3.67 Å and 4 I at 3.96 Å [distorted CsCl₈I₄ cuboctahedron]. Pt has 4 Cl at 2.34 Å and 2 I at 2.69 Å [PtCl₄I₂ octahedron]. I has 1 Pt at 2.69 Å and 4 Cs at 3.96 Å. Cl has 1 Pt at 2.34 Å and 4 Cs at 3.67 Å.", "The other values and the later notes are of the crystal, and not of that form.", "No moments survive from a start with parallel spins.", "The band gap is indirect, from a point near k = (0.21, 0.04, 0) to the zone-boundary point k = (0, 0, 1). The least direct gap lies at the zone-boundary point k = (0, 0, 1). Here k is in the reciprocal axes of the conventional cell.", "In r²SCAN+rVV10, a gap as narrow as this crystal's is often half the real one, or less."], "on_the_method": {"known_error": "On compounds with a large volume per atom in our tests, it missed measured formation enthalpies by 0.06 eV per atom and volumes by 1.7% on average. Its competing phases and elements may have used any of our builds. Put on one zero, their energies agreed within 0.13 meV per atom in nine of ten, but about one magnetic run in fifty ended in another state."}}, "run_times": {"relaxation_and_ground_state": ["The learned potential PET-MAD, first guess at the structure, which DFT may not use (9 atoms): 10 s on 4 vCPUs (Intel Xeon).", "r²SCAN+rVV10 single point, 7 runs (9 atoms): from 7 s (45 k-points) to 22 s (6×6×6 k-mesh) on 4 vCPUs, summing to 94 s.", "r²SCAN+rVV10 relaxation, 4 runs (9 atoms): from 10 s (4×4×4 k-mesh, 5 steps) to 13 s (5×5×5 k-mesh, 5 steps) on 4 vCPUs, summing to 46 s.", "r²SCAN+rVV10 single point with band energies, 2 runs (9 atoms, 5×5×5 k-mesh): 17 s (bands at 58 k-points) and 21 s (bands at 12 k-points) on 4 vCPUs (Intel Xeon).", "r²SCAN+rVV10+SOC single point with band energies (9 atoms, 45 k-points, bands at 8 k-points): 27 s on 4 vCPUs (Intel Xeon 6975P-C).", "r²SCAN+rVV10+SOC single point with band energies (9 atoms, 45 k-points, with a search for the band edges over many further k-points): 13 s on 16 vCPUs (AMD EPYC).", "Together these used 18 vCPU-minutes."]}}